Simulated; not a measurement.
{"formula": "In2VF4", "space_group": "I4/mmm", "property": "effective masses", "method": {"name": "r²SCAN+U without spin–orbit coupling or phonons, as the bare bands' conductivity masses, averaged over each edge's carriers at 300 K", "program": "The DFT code and BoltzTraP2 26.3.1"}, "notes": ["A carrier's mass is the harmonic mean over directions.", "The distance to the next band is the least at one k-point, among the states within 0.1 eV of the edge.", "The masses are averaged over magnetic domains.", "Spin–orbit coupling on its heavy atoms can change the masses markedly.", "The moments are held in their order, which a real crystal may have lost at 300 K. Another order, even of nearly the same energy, can halve or double a heavy mass.", "Values are capped at 50 mₑ. A heavier mass is only rough, and the interpolation's noise can make it far too light.", "These masses can depend strongly on the U, and with the same U two codes differed by a quarter in one of our tests. Real carriers in such a crystal may hop as small polarons, which are left out.", "The remaining notes are on the crystal's structure and ground state.", "In our tests on five chlorides and bromides, the gap in r²SCAN with a U was up to 1.5 eV too narrow. We have tested no fluoride, whose gap may be several eV too narrow.", "r²SCAN+U can choose the wrong magnetic order, or give one to a crystal that really has none."], "caution": "Some of these results are doubtful; see the notes after them.", "structure": {"cell": {"a": 4.139, "c": 13.798}, "sites": [["In", "4e", 0, 0, 0.3476], ["V", "2a", 0, 0, 0], ["F", "4c", 0, 0.5, 0], ["F", "4e", 0, 0, 0.1506]], "relaxed_in": "r²SCAN+U (U = 1 eV on V)", "starting_structure": "a calculated one from the Alexandria database"}, "values": {"electron_mass_mₑ": 0.47, "electron_masses_by_direction_mₑ": {"in the ab plane": 0.43, "along c": 0.56}, "electron_density_of_states_mass_mₑ": 1.1, "effective_density_of_conduction_states_at_300_K_per_cm3": 3.1e+19, "distance_to_the_next_conduction_band_of_its_spin_eV": 0.04, "hole_mass_mₑ": "over 50", "hole_masses_by_direction_mₑ": {"in the ab plane": "over 50", "along c": "over 50"}, "hole_density_of_states_mass_mₑ": 35, "effective_density_of_valence_states_at_300_K_per_cm3": 5.2e+21, "distance_to_the_next_valence_band_of_its_spin_eV": 0.0}, "ground_state": {"method": "r²SCAN+U", "program": "dft", "energy_above_hull_meV_per_atom": 121, "magnetic_order": "antiferromagnetic"}, "notes_on_the_results": {"notes": ["Holes: 66 mₑ in the ab plane and 91 along c, with a harmonic mean of 73. Their density-of-states mass, with all bands and valleys, is 35.2 mₑ. At the edge's own wavevector, the next band of its spin lies 0.08 eV lower. Among the states within 0.1 eV of the edge, that vertical distance falls to zero.", "The gap of these bands, 0.68 eV, is well under HSE06's, 1.44, but HSE06 can overstate the gaps of such compounds, so either may be the nearer.", "The magnetic cell is twice as large as the crystal's primitive cell. That folds the bands, so the next band can be the same one, brought from another wavevector."], "on_the_method": {"known_error": "We have no test on magnets or on bands as narrow as its holes', whose masses depend strongly on the functional and the U, and whose real carriers often hop as small polarons."}}, "run_times": {"this_property": ["r²SCAN+U single point with band energies, 7 runs (14 atoms, 200 k-points, spin-polarised): from 14 s (bands at 1 k-point) to 63 s (bands at 320 k-points) on 16 vCPUs (AMD EPYC), summing to 3.5 min.", "BoltzTraP2, band interpolation and Boltzmann transport (14 atoms, 10 bands, 648 irreducible k-points): 27 s on 4 vCPUs (AMD EPYC).", "Together these used 59 vCPU-minutes."]}}